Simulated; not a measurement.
{"formula": "FeGeF6", "space_group": "P-1", "property": "lattice thermal conductivity", "of": {"temperature_K": 300}, "method": {"name": "the phonons' Boltzmann equation with three-phonon, four-phonon and isotope scattering but none by spins, and wave-like tunnelling between branches, on forces from r²SCAN+U", "program": "The DFT code, phono3py 4.13 and FourPhonon 1.3, with our own scripts for the force constants", "known_error": "In our test of r²SCAN near 300 K on 44 crystals that are bonded in three dimensions, it lay typically 13% above single crystals' measured values and 50% above polycrystals', and one in ten was off by a factor of 2. None of those was a metal or a magnet, or held hydrogen."}, "notes": ["The crystal is taken as perfectly ordered, and any mixing of its elements on one kind of site, as in a solid solution, would usually lower the conductivity, and greatly if their masses differ widely.", "The conductivity is a mean over directions, for the perfect lattice as it is at 0 K, whether or not that survives to this temperature.", "The force constants were fitted to the forces in 86 randomly displaced supercells, with Born charges found by perturbation theory with PBEsol+U, on the crystal as relaxed in that, with a U of 3.5 eV on Fe.", "The forces are those of the antiferromagnetic state that was calculated, at 0 K. Heat that the spins carry is left out, and so is their scattering of phonons. That scattering would lower the lattice's part, above all where the spins are disordered. In our test at 300 K, MnF₂, MnO and MnTe, and NiO and Fe₂O₃ with a U, came out at 0.7 to 1.4 times their measured conductivities, but Cr₂O₃ at 3.4 times.", "The strongest bonds set the cubic forces' share, which says little of a loosely held atom.", "The carriers' medians are weighted by the heat that each mode carries, and that of the free path needn't be the product of the other two. These medians follow whichever modes still carry the heat, so more scattering can raise them.", "Branches are counted from the lowest at each wavevector.", "The phonons' mesh has 1,331 wavevectors, and a listed mode's share of the heat is that of all its equivalent wavevectors together. The modes nearest Γ also stand for the longer waves that the mesh misses, so their shares, and those of the lowest frequencies, depend on the mesh. The four-phonon rates are sampled at random, so the lifetime and share of a mode that is scattered mostly that way can be far off.", "Tunnelling between branches is in the conductivity, and is left out of the shares of the heat and of the medians.", "An element's sites are numbered in the order in which the structure lists them.", "The heat capacity and the diffusivity too are the vibrations' alone.", "Wavevectors q are in the reciprocal axes of the conventional cell.", "The remaining notes are on the crystal's structure and ground state.", "In our tests on five chlorides and bromides, the gap in r²SCAN with a U was up to 1.5 eV too narrow. We have tested no fluoride, whose gap may be several eV too narrow.", "r²SCAN+U can choose the wrong magnetic order, or give one to a crystal that really has none.", "With a U, an order of the d orbitals can distort a crystal far more than it really does."], "caution": "Some of these results are doubtful; see the notes after them.", "structure": {"cell": {"a": 4.933, "b": 5.004, "c": 5.334, "alpha": 63.06, "beta": 62.73, "gamma": 60.84}, "sites": [["Fe", "1a", 0, 0, 0], ["Ge", "1h", 0.5, 0.5, 0.5], ["F", "2i", 0.1412, 0.3972, 0.7351], ["F", "2i", 0.2658, 0.8509, 0.2712], ["F", "2i", 0.4033, 0.7312, 0.7262]], "relaxed_in": "r²SCAN+U (U = 2.5 eV on Fe)", "starting_structure": "a calculated one, made by putting other elements into a structure from the Materials Project or the Crystallography Open Database and relaxing it with the learned potential PET-OMat"}, "values": {"conductivity_W_per_m_K": 4.4, "conductivity_by_axis_W_per_m_K": {"a": 4.1, "b": 4.1, "c": 4.9}, "principal_conductivities_W_per_m_K": [4.0, 4.1, 5.0], "isotopically_pure_conductivity_W_per_m_K": 4.4, "conductivity_in_100_nm_grains_W_per_m_K": 3.6, "conductivity_by_axis_within_one_100_nm_grain_W_per_m_K": {"a": 3.4, "b": 3.4, "c": 4.0}, "frequency_below_which_heat_is_carried_in_100_nm_grains_cm-1": {"50%": 68, "90%": 310}, "percent_of_heat_by_the_lowest_three_branches_in_100_nm_grains": 77, "lattice_thermal_diffusivity_mm2_per_s": 1.6, "isochoric_heat_capacity_MJ_per_m3_K": 2.75, "heat_carriers": {"median_free_path_nm": 14, "median_speed_km_per_s": 2.7, "median_lifetime_ps": 5.0, "percent_of_heat_capacity_that_carries_half_the_heat": 2.2}, "frequency_below_which_heat_is_carried_cm-1": {"50%": 62, "90%": 234}, "percent_of_heat_by_frequency_cm-1": {"0 to 50": 37, "50 to 100": 43, "100 to 150": 6, "150 to 200": 3, "200 to 250": 2, "250 to 300": 1, "300 to 350": 1, "350 to 400": 1, "400 to 450": 1, "over 450": 5}, "percent_of_heat_by_branch": {"1": 34, "2": 31, "3": 16, "4": 1, "5": 2, "6": 2, "7 to 24": 14}, "modes_that_carry_the_most_heat": [{"branch": 3, "at": "q = (0, 0, 1/11)", "equivalent_wavevectors": 2, "frequency_cm-1": 31, "speed_km_per_s": 4.6, "lifetime_ps": 25, "percent_of_heat": 1.4}, {"branch": 2, "at": "q = (0, 1/11, 0)", "equivalent_wavevectors": 2, "frequency_cm-1": 23, "speed_km_per_s": 3.9, "lifetime_ps": 29, "percent_of_heat": 1.3}, {"branch": 1, "at": "q = (1/11, 1/11, 1/11)", "equivalent_wavevectors": 2, "frequency_cm-1": 22, "speed_km_per_s": 3.5, "lifetime_ps": 30, "percent_of_heat": 1.1}, {"branch": 3, "at": "q = (1/11, 0, 0)", "equivalent_wavevectors": 2, "frequency_cm-1": 28, "speed_km_per_s": 4.7, "lifetime_ps": 16, "percent_of_heat": 1.1}, {"branch": 1, "at": "q = (0, 1/11, 0)", "equivalent_wavevectors": 2, "frequency_cm-1": 20, "speed_km_per_s": 4.2, "lifetime_ps": 20, "percent_of_heat": 1.0}, {"branch": 2, "at": "q = (1/11, 0, 0)", "equivalent_wavevectors": 2, "frequency_cm-1": 26, "speed_km_per_s": 3.9, "lifetime_ps": 22, "percent_of_heat": 1.0}, {"branch": 3, "at": "q = (1/11, 1/11, 1/11)", "equivalent_wavevectors": 2, "frequency_cm-1": 28, "speed_km_per_s": 4.7, "lifetime_ps": 14, "percent_of_heat": 0.9}, {"branch": 1, "at": "q = (0, 1/11, 1/11)", "equivalent_wavevectors": 2, "frequency_cm-1": 14, "speed_km_per_s": 2.4, "lifetime_ps": 52, "percent_of_heat": 0.8}], "heat_capacity_weighted_anharmonic_linewidth_percent_of_frequency": 3.3, "cubic_forces_at_classical_thermal_displacements_percent_of_harmonic": 17, "four_phonon_percent_of_heat_carrying_phonons_scattering": 15, "tunnelling_percent_of_conductivity": 8}, "ground_state": {"method": "r²SCAN+U", "program": "dft", "energy_above_hull_meV_per_atom": 0, "magnetic_order": "antiferromagnetic"}, "notes_on_the_results": {"notes": ["Those differ slightly, which adds to the error of any difference between the runs, and can by itself fail a check.", "The direction of the lowest principal value lies 11° from the normal to a and c.", "The conductivity would be 18% higher without four-phonon scattering, and unchanged in the relaxation-time approximation.", "Our own correction for the longest sound waves, which phono3py's mesh samples poorly, gives 8% of the conductivity.", "The grains' walls are taken to scatter every phonon. The conductivity in grains includes 0.36 W/(m K) of tunnelling, which was calculated again with the walls' scattering added to the modes' widths. The values by axis within one grain include tunnelling.", "Tunnelling isn't calculated again for the mean values without four-phonon scattering and with one isotope of each element, but is held at 0.36 W/(m K).", "By the fitted force constants, the lowest optical mode at Γ is 111 cm⁻¹, with 100% of its kinetic energy on F (41% on F2 and 41% on F3); and the lowest mode of the waves that double the cell, at q = (0, 1/2, 1/2), is 62 cm⁻¹, with 41% of its kinetic energy on F (19% on F1 and 16% on F2), 33% on Ge and 27% on Fe. A mode can be low because its atoms are heavy, so these shares needn't show which atom is held most loosely.", "A separate calculation of its harmonic spectrum, by frozen waves, found no imaginary mode at its own wavevectors.", "The remaining notes are on the crystal's structure and ground state.", "The crystal's relaxation began in space group R-3 with 8 atoms in the primitive cell, and didn't keep that symmetry."]}, "run_times": {"this_property": ["Drawing of randomly displaced supercells: 2 s on 4 vCPUs (AMD EPYC).", "r²SCAN+U single point, 81 runs (spin-polarised): from 26 s (48 atoms, 2×2×2 k-mesh) to 4.0 min (80 atoms, 2×2×2 k-mesh) on 16 vCPUs (AMD EPYC), summing to 2.1 h.", "r²SCAN+U single point, 8 runs (spin-polarised): from 6.9 min (48 atoms, 6 k-points) to 31 min (64 atoms, 2×2×2 k-mesh) on 16 vCPUs (AMD EPYC), summing to 3.0 h.", "r²SCAN+U single point (80 atoms, 2×2×2 k-mesh, spin-polarised): 30 min on 32 vCPUs (AMD EPYC).", "r²SCAN+U single point, with its SCF unconverged (80 atoms, 2×2×2 k-mesh, spin-polarised): 11 min on 16 vCPUs (AMD EPYC).", "PBEsol+U single point, 4 runs (16 atoms, spin-polarised): from 9 s (24 k-points, light settings) to 19 s (60 k-points) on 4 vCPUs (AMD EPYC), summing to 50 s.", "PBEsol+U single point (16 atoms, 200 k-points, spin-polarised): 17 s on 16 vCPUs (AMD EPYC).", "PBEsol+U search for the lowest filling of the orbitals, 2 runs (16 atoms, 18 k-points, spin-polarised, light settings): 14 to 24 s each on 4 vCPUs (AMD EPYC).", "PBEsol+U relaxation (16 atoms, 60 k-points, spin-polarised, 8 steps): 18 s on 16 vCPUs (AMD EPYC).", "PBEsol+U single point with band energies, 2 runs (16 atoms, 200 k-points, spin-polarised): 16 s (bands at 7 k-points) and 22 s (bands at 132 k-points) on 16 vCPUs (AMD EPYC).", "PBEsol+U DFPT permittivity and Born charges with their ground state (16 atoms, 72 k-points, further k-points of its own for the field's response, spin-polarised): 67 s on 16 vCPUs (AMD EPYC).", "phono3py and FourPhonon, phonon Boltzmann transport with three-phonon scattering and randomly sampled four-phonon processes, after a fit of force constants to given forces (8 atoms, 1,331 three-phonon q-points): 8.6 min on 16 vCPUs (AMD EPYC).", "Together these used 102 vCPU-hours."]}}